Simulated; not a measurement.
{"formula": "K2ZnSnO4", "space_group": "I-4", "property": "spin–orbit splittings at the band edges", "method": {"name": "r²SCAN with spin–orbit coupling", "program": "dft", "known_error": "In our tests on 11 semiconductors with no atom heavier than tellurium, r²SCAN's split-off energies were typically 5% under the measured ones (in Carrier and Wei, arXiv:cond-mat/0403409), while its gaps are usually too narrow, and its spin splittings have had only one test against measurement (Sakano et al., arXiv:1205.3005)."}, "notes": ["The bands, and so the gap, were made self-consistent with spin–orbit coupling, with no atom moved.", "The remaining notes are on the crystal's structure and ground state.", "The gap of an oxide of Zn, Cd, In or tetravalent Sn in r²SCAN is often half the real one."], "structure": {"cell": {"a": 5.877, "c": 7.645}, "sites": [["K", "2a", 0, 0, 0], ["K", "2c", 0, 0.5, 0.25], ["Zn", "2b", 0, 0, 0.5], ["Sn", "2d", 0, 0.5, 0.75], ["O", "8g", 0.1505, 0.2561, 0.618]], "relaxed_in": "r²SCAN", "starting_structure": "a calculated one from the Alexandria database"}, "values": {"r²SCAN_gap_without_the_coupling_eV": 2.35, "r²SCAN_gap_with_the_coupling_eV": 2.35, "valence_top_at": "Γ", "conduction_bottom_at": "Γ", "valence_spin_splitting_meV": 0, "valence_spin_splitting_coefficient_α_eV_Å": "under 0.05", "conduction_spin_splitting_meV": 0, "conduction_spin_splitting_coefficient_α_eV_Å": "under 0.05"}, "ground_state": {"method": "r²SCAN", "program": "dft", "energy_above_hull_meV_per_atom": 26, "magnetic_order": "none"}, "notes_on_the_results": {"notes": ["Without the coupling, neither edge is a threefold level that lies clear of the other bands, so no split-off energy is given.", "Spins at the valence edge: the band's two branches lie within 1 meV of each other. Near Γ they have no splitting that is linear in k, or one with a coefficient under 0.05 eV Å. The fit gives about 0.008, which is too small to be resolved here.", "Spins at the conduction edge: the band's two branches lie within 1 meV of each other. Near Γ they have no splitting that is linear in k, or one with a coefficient under 0.05 eV Å."]}, "run_times": {"this_property": ["r²SCAN+SOC single point with band energies (8 atoms, 4×4×4 k-mesh, with a search for the band edges over many further k-points): 9 s on 16 vCPUs (AMD EPYC)."]}}